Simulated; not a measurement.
{"formula": "Tl3RuCl7", "space_group": "Cm", "property": "band gap", "method": {"name": "HSE06, without phonons or spin–orbit coupling", "program": "dft", "known_error": "In our one test on a magnet of a 4d or 5d metal HSE06's gap was about 2 eV wider than the measured one, and in 44 magnetic insulators of 3d metals it missed by 0.7 eV on average."}, "notes": ["Whether the gap is direct is judged in the zone of the magnetic cell, which is twice as large as the crystal's primitive cell and folds its bands.", "Spin–orbit coupling, which is left out, may change this gap.", "The remaining notes are on the crystal's structure and ground state.", "The magnetic orders were compared without spin–orbit coupling, which is strong on Ru, and can change which is lowest.", "r²SCAN+rVV10 can choose the wrong magnetic order, or give one to a crystal that really has none."], "caution": "The crystal's structure or ground state is in some doubt; see the notes after the results.", "structure": {"cell": {"a": 9.368, "b": 9.817, "c": 7.185, "beta": 112.12}, "sites": [["Tl", "2a", 0, 0, 0], ["Tl", "4b", 0.0262, 0.2529, 0.4333], ["Ru", "2a", 0.5171, 0, 0.9225], ["Cl", "2a", 0.3754, 0, 0.1259], ["Cl", "2a", 0.6565, 0, 0.7148], ["Cl", "2a", 0.9762, 0, 0.6024], ["Cl", "4b", 0.1823, 0.3283, 0.1157], ["Cl", "4b", 0.3613, 0.1735, 0.7239]], "relaxed_in": "r²SCAN+rVV10", "starting_structure": "a calculated one from the Alexandria database"}, "values": {"band_gap_eV": 1.46, "gap_type": "indirect", "least_direct_gap_eV": 1.54, "band_gap_with_spin_orbit_eV": null}, "ground_state": {"method": "r²SCAN+rVV10", "program": "dft", "energy_above_hull_meV_per_atom": 80, "band_gap_eV": 0.4, "band_gap_with_spin_orbit_eV": 0.33, "magnetic_order": "antiferromagnetic"}, "notes_on_the_results": {"notes": ["HSE06 with spin–orbit coupling isn't set up here for magnets. The change that the coupling makes in r²SCAN+rVV10 would leave a gap of 1.39 eV, but what it does to this partly filled shell there needn't hold in HSE06.", "The remaining notes are on the crystal's structure and ground state.", "The crystal's relaxation moved far from the starting structure."]}, "run_times": {"this_property": ["HSE06 single point with band energies (22 atoms, 18 k-points, bands at 7 k-points, spin-polarised): 1.9 min on 32 vCPUs (Intel Xeon)."]}}